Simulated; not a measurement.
{"formula": "YRhAs", "space_group": "P-62m", "property": "orbital make-up of the electronic states", "method": {"name": "r²SCAN, with Löwdin's projections of the states", "program": "our DFT code", "known_error": "In our tests on 61 crystals, our DFT code and VASP agreed within 0.05 eV on a centre and 1 point on a share nine times in ten, but another choice of orbitals often changes a share by 10 to 60% of itself, and typically moves a centre by 0.1 eV, or by 0.3 for an early metal's d and 0.7 for a metal's p."}, "notes": ["Our DFT code projects the states on free atoms' orbitals, made orthogonal by Löwdin's method, and our own script averages over energy, so counts and shares are approximate.", "A shell's centre is the mean energy of the middle 80% of its filled states, over all its element's atoms, and its marks are the means around their 10% and 90% points. Its count includes its share of the bonds, so a formally empty shell has one too.", "Energies are from the Fermi level, and states are counted down to −12 eV, or −17 for Y 4d, As 4s and As 4p. A shell may have gaps between its marks, so its centre is a mean and needn't be a level. Weight in a distant band can pull a mark far out, and the centre too.", "Densities of states are of both spins, and are converged to about 5%, except beside narrow peaks and in dips. Those at the Fermi level are averaged over about 0.1 eV, so beside a steep edge they take in its tail.", "The rest of the states lies in shells that aren't named, such as most elements' outer s, or in no orbital, as between the atoms. Most metals' empty p shells aren't projected on, so their neighbours' counts and shares take in part of that weight.", "The d shell of Y is wide enough to take in part of the neighbours' states, so its weight in the filled states and at the Fermi level can be too high."], "caution": "The crystal's structure or ground state is in some doubt; see the notes after the results.", "values": {"filled_shells": {"Y 4d": {"electrons_per_atom": 2.2, "centre_eV": -3.12, "lower_mark_eV": null, "upper_mark_eV": -0.6}, "Rh 4d": {"electrons_per_atom": 8.3, "centre_eV": -2.6, "lower_mark_eV": -4.7, "upper_mark_eV": -1.1}, "As 4s": {"electrons_per_atom": 1.5, "centre_eV": -11.97, "lower_mark_eV": -12.5, "upper_mark_eV": -9.3}, "As 4p": {"electrons_per_atom": 3.7, "centre_eV": -4.15, "lower_mark_eV": -5.7, "upper_mark_eV": -1.6}}, "states_at_the_fermi_level_per_eV_per_atom": 0.65, "mean_states_per_eV_per_atom_in_ranges_from_the_fermi_level": {"−1.5 to 0 eV": 0.45, "−0.3 to 0 eV": 0.56, "0 to 0.3 eV": 0.72, "0 to 1.5 eV": 0.42}, "shares_at_the_fermi_level_percent": {"Rh 4d": 49, "Y 4d": 28, "As 4p": 16, "As 4s": 2, "the rest": 5}, "states_at_the_fermi_level_per_eV_per_atom_of_its_element": {"Y 4d": 0.55, "Rh 4d": 0.95, "As 4s": 0.038, "As 4p": 0.3}}, "structure": {"cell": {"a": 6.851, "c": 4.062}, "sites": [["Y", "3f", 0.4156, 0, 0], ["Rh", "3g", 0.7593, 0, 0.5], ["As", "1a", 0, 0, 0], ["As", "2d", "1/3", "2/3", 0.5]], "relaxed_in": "r²SCAN", "starting_structure": "a calculated one from the Alexandria database"}, "ground_state": {"method": "r²SCAN", "program": "our DFT code", "energy_above_hull_meV_per_atom": 47, "magnetic_order": "none"}, "notes_on_the_results": {"notes": ["Part of Y 4d lies far down, among the s bands, which pull its lower mark down to −8.7 eV, so that isn't given as a value.", "Within 1.5 eV of the Fermi level the density of states, per eV and atom and averaged over about 0.1 eV, is highest (1.21) at the lower end of that range. Within 1.5 eV of the Fermi level it is lowest (0.17) at +0.80 eV.", "The remaining notes are on the crystal's structure and ground state.", "Another structure of this formula, one built by analogy with a form of CeRhAs, in space group Pnma, lies 5 meV per atom below the crystal."]}, "run_times": {"this_property": ["Our DFT code, r²SCAN single point with density of states (9 atoms, 324 k-points, 1,936-point k-mesh for the density of states): 75 s on 4 vCPUs (AMD EPYC)."]}}